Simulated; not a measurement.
{"material": "amorphous SiO₂/largely crystalline HfO₂ with an oxide layer of Na", "family": "dipole layers between amorphous silica and largely crystalline hafnia", "design": {"dopant": "Na", "codopant": null, "share": 50}, "added_cations_1e14_per_cm2": {"Na": 7.26}, "method": "Learned potentials made this structure. NEP89 quenched the two films, and PET-MAD relaxed them, and then, with every mass set to 25 u, melted the middle of the stack at 5000 K, held it at 3200 K for 4.5 ps, cooled it to 1400 K in 9 ps and then to 100 K, and relaxed it. r²SCAN at 500 eV (PAW, Γ point, dipole correction) then relaxed it for up to 12 steps, towards 0.12 eV/Å. Atoms tagged 0 stayed where the potentials put them, and those tagged 2 moved as one body. The undoped stacks' and crystalline oxides' values were calculated beforehand in the DFT code, with the same PAW files. A threshold shift is the vacuum step of a blank, which is the same stack with a layer of HfO₂, less this stack's.", "check_against_measurements": "This method missed its check: for six elements, differences between mean shifts were 0.32 V off, where 0.25 was allowed and predicting no change gives 0.44. That supports a large change's direction, and not its size. The other quantities are unchecked. No measured shift was compared for Na.", "limits": "There is no silicon channel, gate metal or fixed charge, and the layer was put at the interface by hand. The potentials have no explicit long-range electrostatics. PET-MAD's energies favour large dipoles more than r²SCAN's do, so it probably exaggerates differences between layers. The slab's free faces can set its gap. The melt's height is fixed by an assumed volume for each oxide, which the added thickness mostly repeats.", "note": "This is one small glass. Its step scatters from glass to glass by 0.6 to 1.2 V, depending on the layer, so only the mean of many is a prediction. A state's shares are as the DFT code divides it among the atoms, and another division would give other shares.", "zero_of_the_shifts": "The blank only adds HfO₂ to HfO₂, which should shift nothing, yet its vacuum step lies 0.26 ± 0.05 V from that of the stack with no layer, for an unknown cause. So the zero of these shifts is unsure by about that much, and those from the blank were mostly more negative than the measured ones.", "threshold_shift_of_all_cells_V": {"mean": -1.595, "standard_error": 0.097, "cells": 127, "mean_from_the_stack_with_no_layer": -1.33}, "r2SCAN": {"vacuum_step_hafnia_less_silica_eV": -0.119, "slab_gap_eV": 3.83, "highest_filled_state_shares": {"O": 0.95, "Si": 0.0, "Hf": 0.05, "Na": 0.0}, "lowest_empty_state_shares": {"O": 0.59, "Si": 0.11, "Hf": 0.2, "Na": 0.1}, "threshold_shift_V": -1.25, "largest_force_left_eV_per_angstrom": 0.056, "dopants": {"Na": {"effective_coordination_number": 4.2, "oxygen_bond_angstrom": 2.344, "share_of_its_oxygens_on_Si": 0.55, "share_of_its_oxygens_on_Hf": 0.62}}, "Si_O_Si_bridges": 41, "oxygens_on_one_Si": 14, "O_O_bonds": 0}, "structure_from_the_learned_potentials": {"cell_angstrom": [10.5, 10.5, 28.0], "elements": "O O Si O O O O Si Si O O Si O O O Si O O Si Si Si O O Si O O O Si O O Si Si O O O O O Si Si O O O Si Si O O Si O O Si O O O O O O O O O Si O Si Si O O O O Si Si O O Si Hf O O O Hf Hf O O O Hf O Hf O Hf Hf O O Hf Hf O O O O Hf O O O O Hf Hf O Hf Hf O O O O O O O O O Hf Hf Hf Hf O O O O O Hf O O Hf O O O O Hf O O O Hf Hf O O O Hf O O O Na Na Na Na Na O Na Na O Na O O", "tags": "100010111010110001101101111100110011101101010001000101011110010100001000112212121111212222222122211212122112112211121222122111111112122211221221111111111111", "positions_angstrom": [[10.153, 1.907, 11.496], [0.514, 7.755, 7.966], [7.578, 5.099, 6.005], [5.448, 2.96, 7.359], [10.264, 7.797, 12.368], [6.96, 9.418, 5.788], [7.38, 7.512, 11.796], [4.511, 1.26, 15.384], [2.997, 0.311, 9.565], [1.35, 4.02, 5.42], [0.695, 10.255, 16.977], [0.034, 3.964, 6.405], [1.819, 1.036, 10.437], [1.904, 2.718, 12.693], [3.249, 5.728, 5.651], [6.077, 6.374, 8.258], [7.47, 6.648, 5.431], [10.007, 6.336, 9.873], [1.25, 2.258, 11.305], [3.808, 7.034, 6.415], [5.113, 5.018, 10.666], [8.63, 9.91, 12.203], [5.039, 7.69, 5.586], [9.443, 0.804, 12.54], [8.892, 5.475, 11.981], [8.546, 1.54, 13.61], [7.614, 1.679, 10.309], [7.383, 6.012, 12.513], [6.71, 7.757, 7.692], [0.316, 5.029, 7.596], [7.844, 0.507, 9.276], [1.182, 8.855, 16.238], [4.504, 6.445, 7.789], [2.979, 3.756, 7.492], [6.059, 1.477, 15.758], [0.29, 8.632, 14.807], [4.477, 10.445, 14.374], [4.164, 3.02, 8.316], [10.148, 6.401, 11.52], [2.174, 8.777, 12.751], [4.05, 3.232, 5.168], [1.995, 5.965, 9.335], [5.555, 2.891, 5.753], [0.66, 8.94, 13.211], [9.461, 0.794, 8.599], [3.743, 1.508, 8.724], [9.966, 0.881, 7.069], [3.874, 10.053, 10.666], [0.534, 10.145, 6.757], [2.902, 4.169, 5.9], [2.411, 9.718, 8.496], [5.893, 6.173, 9.83], [6.595, 4.036, 5.24], [6.232, 4.887, 11.868], [0.008, 2.388, 6.793], [7.718, 9.483, 9.92], [6.082, 9.727, 12.155], [3.613, 5.318, 11.311], [1.11, 5.7, 11.83], [0.559, 6.25, 8.607], [9.084, 4.483, 5.839], [7.408, 9.122, 11.47], [1.488, 8.949, 7.41], [4.718, 3.786, 9.679], [8.576, 0.774, 6.259], [6.12, 1.372, 5.578], [6.996, 5.216, 7.54], [7.029, 0.372, 6.514], [2.104, 5.079, 10.685], [2.605, 8.134, 6.524], [6.599, 0.377, 8.138], [6.583, 7.89, 6.067], [4.128, 9.483, 12.58], [3.592, 0.928, 16.707], [6.556, 5.468, 22.824], [1.637, 0.22, 21.018], [7.179, 1.765, 17.438], [2.748, 8.967, 21.3], [8.082, 3.512, 17.147], [9.414, 3.718, 20.82], [5.597, 1.632, 18.571], [2.076, 5.601, 17.03], [8.286, 0.101, 17.099], [9.361, 3.738, 18.691], [4.114, 1.97, 22.788], [1.714, 1.772, 17.288], [0.162, 0.216, 22.405], [4.167, 0.22, 20.824], [9.363, 1.969, 22.779], [2.751, 1.969, 21.309], [7.998, 5.467, 21.296], [9.361, 5.472, 22.775], [6.558, 8.963, 22.824], [2.781, 1.677, 19.084], [1.305, 1.968, 22.832], [5.413, 0.214, 22.409], [4.165, 3.717, 20.825], [0.066, 8.841, 19.088], [0.076, 1.977, 18.37], [6.884, 3.715, 21.017], [4.243, 7.343, 18.673], [5.411, 7.214, 22.402], [3.823, 6.797, 16.663], [5.412, 3.716, 22.41], [8.0, 1.966, 21.302], [8.7, 7.363, 17.109], [0.95, 2.135, 15.446], [1.634, 3.718, 21.019], [1.903, 5.271, 14.992], [3.14, 8.99, 19.203], [9.412, 7.216, 20.813], [6.884, 0.216, 21.015], [8.484, 5.484, 19.211], [6.122, 6.94, 18.233], [4.558, 8.368, 15.539], [0.159, 3.717, 22.408], [7.11, 8.525, 17.527], [2.748, 5.469, 21.302], [1.304, 5.47, 22.826], [9.416, 0.221, 20.817], [7.326, 5.977, 14.072], [4.162, 7.215, 20.818], [6.557, 1.964, 22.828], [4.176, 0.254, 18.709], [2.53, 3.605, 16.924], [3.977, 2.575, 14.633], [9.647, 10.5, 18.728], [8.252, 1.923, 19.214], [1.489, 3.605, 10.347], [3.046, 5.712, 18.925], [2.676, 9.033, 15.739], [0.159, 7.217, 22.4], [8.005, 9.182, 19.209], [1.631, 7.218, 21.008], [4.114, 8.965, 22.775], [7.998, 8.966, 21.294], [2.159, 3.348, 14.581], [6.59, 8.564, 15.56], [6.882, 7.217, 21.007], [1.306, 8.964, 22.824], [9.895, 7.016, 18.639], [9.363, 8.968, 22.77], [4.113, 5.47, 22.78], [0.994, 7.449, 17.068], [8.671, 7.592, 14.807], [4.214, 3.582, 18.644], [6.982, 10.444, 14.265], [2.699, 6.553, 13.326], [6.921, 2.537, 12.283], [0.317, 5.154, 18.094], [7.233, 5.476, 16.33], [9.102, 3.296, 9.961], [5.078, 9.233, 17.583], [9.779, 0.744, 15.353], [4.493, 7.832, 13.626], [0.292, 0.023, 13.099]]}, "structure_after_r2SCAN": {"cell_angstrom": [10.5, 10.5, 28.0], "elements": "O O Si O O O O Si Si O O Si O O O Si O O Si Si Si O O Si O O O Si O O Si Si O O O O O Si Si O O O Si Si O O Si O O Si O O O O O O O O O Si O Si Si O O O O Si Si O O Si Hf O O O Hf Hf O O O Hf O Hf O Hf Hf O O Hf Hf O O O O Hf O O O O Hf Hf O Hf Hf O O O O O O O O O Hf Hf Hf Hf O O O O O Hf O O Hf O O O O Hf O O O Hf Hf O O O Hf O O O Na Na Na Na Na O Na Na O Na O O", "tags": "100010111010110001101101111100110011101101010001000101011110010100001000112212121111212222222122211212122112112211121222122111111112122211221221111111111111", "positions_angstrom": [[10.297, 1.83, 11.478], [0.514, 7.755, 7.966], [7.578, 5.099, 6.005], [5.448, 2.96, 7.359], [10.363, 7.65, 12.365], [6.96, 9.418, 5.788], [7.602, 7.359, 11.686], [4.863, 0.985, 15.212], [3.087, 0.256, 9.554], [1.35, 4.02, 5.42], [1.123, 9.978, 16.84], [0.034, 3.964, 6.405], [1.916, 0.92, 10.458], [2.114, 2.648, 12.599], [3.249, 5.728, 5.651], [6.077, 6.374, 8.258], [7.47, 6.648, 5.431], [10.022, 6.309, 9.867], [1.388, 2.191, 11.261], [3.808, 7.034, 6.415], [5.165, 4.981, 10.648], [8.823, 9.792, 12.014], [5.039, 7.69, 5.586], [9.63, 0.65, 12.462], [8.995, 5.287, 11.943], [8.761, 1.329, 13.585], [7.639, 1.55, 10.368], [7.494, 5.873, 12.446], [6.71, 7.757, 7.692], [0.316, 5.029, 7.596], [7.864, 0.442, 9.269], [1.574, 8.572, 16.097], [4.504, 6.445, 7.789], [2.979, 3.756, 7.492], [6.409, 1.203, 15.584], [0.61, 8.427, 14.712], [4.792, 10.171, 14.215], [4.164, 3.02, 8.316], [10.212, 6.271, 11.502], [2.356, 8.581, 12.58], [4.05, 3.232, 5.168], [2.006, 5.943, 9.311], [5.555, 2.891, 5.753], [0.871, 8.765, 13.113], [9.461, 0.794, 8.599], [3.743, 1.508, 8.724], [9.966, 0.881, 7.069], [4.027, 9.969, 10.572], [0.534, 10.145, 6.757], [2.902, 4.169, 5.9], [2.411, 9.718, 8.496], [5.897, 6.179, 9.829], [6.595, 4.036, 5.24], [6.319, 4.795, 11.795], [0.008, 2.388, 6.793], [7.827, 9.366, 9.777], [6.267, 9.542, 12.007], [3.663, 5.285, 11.267], [1.162, 5.56, 11.786], [0.559, 6.25, 8.607], [9.084, 4.483, 5.839], [7.596, 8.971, 11.334], [1.488, 8.949, 7.41], [4.759, 3.771, 9.65], [8.576, 0.774, 6.259], [6.12, 1.372, 5.578], [6.996, 5.216, 7.54], [7.029, 0.372, 6.514], [2.166, 5.008, 10.628], [2.605, 8.134, 6.524], [6.599, 0.377, 8.138], [6.583, 7.89, 6.067], [4.337, 9.264, 12.455], [3.964, 0.624, 16.533], [7.0, 5.126, 22.637], [2.081, -0.122, 20.831], [7.586, 1.446, 17.244], [3.192, 8.625, 21.113], [8.509, 3.177, 16.947], [9.857, 3.376, 20.633], [6.015, 1.29, 18.386], [2.465, 5.308, 16.903], [8.682, -0.218, 16.911], [9.767, 3.411, 18.51], [4.557, 1.628, 22.602], [2.118, 1.483, 17.144], [0.605, -0.126, 22.218], [4.611, -0.122, 20.637], [9.806, 1.627, 22.593], [3.194, 1.627, 21.122], [8.442, 5.125, 21.109], [9.804, 5.13, 22.589], [7.001, 8.621, 22.638], [3.207, 1.361, 18.912], [1.748, 1.626, 22.645], [5.856, -0.128, 22.222], [4.608, 3.375, 20.638], [0.479, 8.523, 18.906], [0.502, 1.675, 18.243], [7.327, 3.373, 20.83], [4.68, 7.017, 18.497], [5.855, 6.872, 22.216], [4.218, 6.486, 16.485], [5.855, 3.374, 22.223], [8.443, 1.624, 21.115], [9.097, 7.064, 16.896], [1.312, 1.874, 15.323], [2.078, 3.376, 20.832], [2.22, 5.026, 14.884], [3.571, 8.654, 19.016], [9.855, 6.874, 20.626], [7.328, -0.126, 20.828], [8.881, 5.154, 19.015], [6.548, 6.647, 18.014], [4.943, 8.037, 15.352], [0.603, 3.375, 22.221], [7.524, 8.249, 17.307], [3.192, 5.127, 21.116], [1.747, 5.128, 22.639], [9.859, -0.121, 20.63], [7.446, 5.792, 14.001], [4.606, 6.873, 20.632], [7.0, 1.622, 22.642], [4.587, -0.068, 18.528], [2.958, 3.313, 16.732], [4.323, 2.272, 14.411], [10.068, 10.181, 18.554], [8.658, 1.59, 19.017], [1.609, 3.516, 10.262], [3.479, 5.38, 18.753], [3.054, 8.706, 15.543], [0.603, 6.875, 22.213], [8.438, 8.824, 19.011], [2.074, 6.876, 20.821], [4.558, 8.623, 22.588], [8.442, 8.624, 21.108], [2.52, 3.114, 14.502], [6.964, 8.296, 15.347], [7.326, 6.875, 20.82], [1.749, 8.622, 22.638], [10.267, 6.71, 18.454], [9.807, 8.626, 22.583], [4.556, 5.128, 22.593], [1.39, 7.156, 16.907], [9.032, 7.272, 14.642], [4.657, 3.261, 18.457], [7.288, 10.161, 14.11], [2.839, 6.402, 13.278], [7.047, 2.41, 12.444], [0.712, 4.845, 17.929], [7.619, 5.184, 16.269], [9.132, 3.152, 10.006], [5.478, 8.92, 17.376], [10.15, 0.486, 15.225], [4.745, 7.578, 13.408], [0.471, -0.163, 12.998]]}, "run_times": ["melt and quench of 2 cells with the learned potential PET-MAD, 64 runs (156 atoms): 2,113 to 5,849 s each on 4 vCPUs (AMD EPYC, Intel Xeon).", "r²SCAN relaxation, 127 runs (156 atoms): 108 to 734 s each on 16 vCPUs (AMD EPYC, Intel Xeon).", "HSE06 single point, 4 runs (156 atoms): 373 to 751 s each on 16 vCPUs (AMD EPYC, Intel Xeon)."]}